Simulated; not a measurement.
{"formula": "AgGaO2", "space_group": "Pna2_1", "property": "surface energy and band edges", "of": {"face": "(1 1 0)", "terminations": ["Ag, with Ag at 0.42 Å and O at 0.56 Å beneath it as cut", "O, with Ga at 0.13 Å and O at 0.42 Å beneath it as cut"]}, "method": {"name": "r²SCAN on a slab, with HSE06 for the band edges that are marked so", "program": "dft", "known_error": "In our tests on ten faces, ionisation energies were on average 0.4 eV off in HSE06 and 0.8 in r²SCAN, and up to 1.1 and 1.7 too low (MgO), and seven faces' affinities 0.3 and 0.4 eV off on average, and up to 0.9 and 1.2; the surface energy is untested."}, "notes": ["The band edges are the crystal's own, and leave out the face's states in the gap, which either side may hold.", "The cut breaks 12.0 Ag–O (2.32 to 2.48 Å) and 4.0 Ga–O (1.84 to 1.85 Å) bonds per nm², for the two new faces together.", "The slab's two sides differ, so its energy and stress are their means, and any pair of numbers is in the order of the terminations.", "The slab is bare and stoichiometric. A learned potential (PET-OMat) chose its cut and starting positions, from which r²SCAN relaxed it, with its middle held. A reconstruction may have been missed.", "The remaining notes are on the crystal's structure and ground state.", "A real form can lie above another if it is made at high pressure or temperature. DFT can also misrank two forms, as r²SCAN puts rutile above anatase, and hcp Co above bcc.", "r²SCAN puts Cu's and Ag's filled d levels too high, so such a compound's gap is typically 0.8 to 1.5 eV too narrow, and can close."], "caution": "Some of these results are doubtful; see the notes after them.", "values": {"mean_surface_energy_J_per_m2": 0.93, "ionisation_energy_eV": [5.63, 6.81], "electron_affinity_eV": [4.92, 6.09], "ionisation_energy_hse06_eV": [6.37, 7.67], "electron_affinity_hse06_eV": [4.51, 5.82], "filled_surface_states_above_valence_top_eV": 0.49, "mean_tensile_surface_stress_averaged_over_directions_N_per_m": -0.3, "outer_atoms_move_out_from_slab_middle_A": [{"Ag": -0.67}, {"O": -0.09}]}, "structure": {"cell": {"a": 5.531, "b": 7.161, "c": 5.504}, "sites": [["Ag", "4a", 0.0479, 0.1292, 0], ["Ga", "4a", 0.0624, 0.6243, 0.0035], ["O", "4a", 0.0395, 0.5814, 0.3327], ["O", "4a", 0.1173, 0.1669, 0.4267]], "relaxed_in": "r²SCAN", "starting_structure": "a measured one from the Crystallography Open Database", "slab": {"atoms": 80, "thickness_A": 21.9, "surface_cell": {"a": 5.5, "b": 9.05, "gamma": 90.0}}}, "ground_state": {"method": "r²SCAN", "program": "dft", "energy_above_hull_meV_per_atom": 89, "magnetic_order": "none"}, "notes_on_the_results": {"notes": ["Relaxing moves Ag atoms by up to 1.4 Å, so the values are of a face that has rearranged, and may no longer end as it was cut.", "Another cut of this face, which the learned potential puts about as low or lower, wasn't calculated to the end or failed a check.", "The remaining notes are on the crystal's structure and ground state.", "The crystal lies 89 meV per atom above another structure of this formula, one from the Materials Project in space group P6_3/mmc."]}, "run_times": {"this_property": ["The learned potential PET-OMat, first guess at the structure, which DFT may not use (16 atoms): 10 s on 4 vCPUs (AMD EPYC).", "The learned potential PET-OMat, screening and relaxations of candidate slabs, 3 runs (at most 128 atoms): from 2.1 min (1 face) to 14 min (13 faces) on 16 vCPUs (AMD EPYC), summing to 18 min.", "r²SCAN single point, 14 runs: from 16 s (48 atoms, 6 k-points, cell with vacuum) to 11 min (160 atoms, 30 k-points, cell with vacuum) on 16 vCPUs, summing to 30 min.", "r²SCAN single point, 5 runs: from 28 s (16 atoms, 180 k-points) to 41 s (32 atoms, 9 k-points, cell with vacuum) on 4 vCPUs (AMD EPYC), summing to 2.7 min.", "r²SCAN relaxation in a fixed cell, 6 runs (cell with vacuum): from 30 s (32 atoms, 16 k-points, 7 steps) to 90 s (80 atoms, 12 k-points, 6 steps) on 16 vCPUs (AMD EPYC), summing to 4.9 min.", "r²SCAN single point with band energies, 3 runs (cell with vacuum): from 70 s (48 atoms, 36 k-points, bands at 28 k-points) to 2.5 min (80 atoms, 24 k-points, bands at 22 k-points) on 16 vCPUs (AMD EPYC), summing to 5.1 min.", "r²SCAN single point with band energies, 2 runs (16 atoms, bands at 1 k-point): 14 s (64 k-points) and 18 s (96 k-points) on 4 vCPUs (AMD EPYC).", "HSE06 single point with band energies (16 atoms, 64 k-points, bands at 3 k-points): 52 s on 16 vCPUs (AMD EPYC).", "HSE06 single point, 3 runs (cell with vacuum): from 4.2 min (32 atoms, 9 k-points) to 13 min (48 atoms, 6 k-points) on 16 vCPUs (AMD EPYC), summing to 22 min.", "Together these used 22 vCPU-hours.", "These runs were for 4 cuts of its faces together."]}}